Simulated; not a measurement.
{"formula": "K6Hg2O", "space_group": "Fm-3m", "property": "Bader charges", "method": {"name": "r²SCAN, with Bader's analysis of the density", "program": "our DFT code", "known_error": "In our tests on over 100 crystals, our DFT code's and VASP's mean charges of an element differed by 0.01 e in the median, and by about 0.3 e at most, in perchlorates, where our DFT code's match a calculation with all the electrons."}, "notes": ["A Bader charge is not an oxidation state: in a salt it's usually smaller, and in an alloy it also counts how the atoms share the space.", "Our own script averages the atoms' charges, and gives any maximum of the density on a bond between two like atoms of a non-metal or metalloid to those atoms.", "Electrons between the atoms, as in an electride, count as an atom's unless the density has a maximum there.", "The values leave out spin–orbit coupling."], "caution": "The crystal's structure or ground state is in some doubt; see the notes after the results.", "values": {"mean_charges_e": {"K": 0.65, "Hg": -1.11, "O": -1.51}, "mean_basin_volumes_Å3": {"K": 29.2, "Hg": 73.6, "O": 20.9}, "electrons_outside_the_atoms_per_formula_unit": 0.17}, "structure": {"cell": {"a": 11.213}, "sites": [["K", "24e", 0.2289, 0, 0], ["Hg", "8c", 0.25, 0.25, 0.25], ["O", "4a", 0, 0, 0]], "relaxed_in": "r²SCAN", "starting_structure": "a calculated one from the Alexandria database"}, "ground_state": {"method": "r²SCAN", "program": "our DFT code", "energy_above_hull_meV_per_atom": 38, "magnetic_order": "none"}, "notes_on_the_results": {"notes": ["The density has maxima away from the nuclei, whose 0.17 electrons per formula unit belong to no atom.", "The basins leave out 3% of the cell, where the density is under 0.001 electrons per bohr³ or belongs to no atom.", "The remaining notes are on the crystal's structure and ground state.", "Spin–orbit coupling takes the ground state's density of states at the Fermi level from 0.59 to 0.43 per eV per atom. So large a change may come from a sharp peak, and is then unreliable."]}, "run_times": {"this_property": ["Our DFT code, r²SCAN single point with Bader charges (9 atoms, 7×7×7 k-mesh): 30 s on 4 vCPUs (Intel Xeon)."]}}